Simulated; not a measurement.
{"material": "amorphous In₂Si₂O₇ on monolayer WSe₂", "family": "amorphous insulators on monolayer channels", "design": {"channel": "WSe2", "host": "Si", "guest": "In", "share": 0.5, "nitrogen": 0}, "what": "one cell of amorphous In₂Si₂O₇", "formula": "In22O77Si22", "method": "Quenched from the melt with the learned potential PET-MAD, which also gave the vibrations, and relaxed with its cell in r²SCAN (our DFT code). The gap with vibrations is from one snapshot, so its difference from the gap at rest is noisy. A gap is at Γ. It passes over one filled level for every 20 anions, and up to as many empty ones that are spread over fewer than ten atoms. The optical permittivity is from r²SCAN in VASP.", "check_against_measurements": {"summary": "This method failed its check, against 20 barriers for holes by photoemission on MoS₂ and WS₂ of one or more layers. A change of insulator was 1.31 eV off (root mean square), where 0.5 was allowed and predicting no change gives 1.28. The values were 1.0 eV off, and the worst, one each of TiO₂ and ZnO, 2.5 eV. Three changes of channel on silica were 0.95 eV off, against 0.57. Six conduction edges by internal photoemission were from 0.4 eV too low to 1.4 eV too high. These figures are from before hydrogen was tethered to the anions in the melt. The channel's gap, which the barrier for electrons subtracts, is unchecked, as are the density, the permittivity and the bonds.", "properties": {}}, "caveats": ["By our own rule, a cell is partly crystallised if its cations' strongest Bragg peak is over half a perfect crystal's. Glassy ones have 0.15 to 0.4 of it, and some lie between.", "The hybrid's gaps of these glasses can miss those of real films by about 2 eV either way. Silica's is 9.9 eV against a measured 8.9 (Afanas'ev and Stesmans, 2000)."], "quench_ps": 13.8, "partly_crystallised": false, "density_g_cm3": 4.096, "optical_permittivity_zz": 2.882, "gap_ev": {"r2scan": 2.463, "hse06": 3.578, "dielectric_dependent_pbe0": 5.307, "dielectric_dependent_pbe0_with_vibrations": 5.0}, "cations": {"In": {"anions_around": 5.136, "median_bond_angstrom": 2.143}, "Si": {"anions_around": 4.0, "median_bond_angstrom": 1.63}}, "largest_force_left_ev_angstrom": 0.051, "structure_from_learned_potential": {"lattice_angstrom": [[12.195, 0.0, 0.0], [0.0, 12.195, 0.0], [0.0, 0.0, 12.195]], "sites_fractional": [["In", 0.394, 0.9877, 0.2284], ["Si", 0.5311, 0.2492, 0.1444], ["O", 0.5773, 0.7739, 0.6271], ["In", 0.9788, 0.286, 0.3718], ["O", 0.7819, 0.1161, 0.7253], ["O", 0.6777, 0.504, 0.0602], ["O", 0.9136, 0.2896, 0.7966], ["Si", 0.1826, 0.66, 0.5248], ["Si", 0.594, 0.903, 0.6487], ["O", 0.0901, 0.6528, 0.4283], ["Si", 0.4409, 0.9202, 0.4687], ["O", 0.8385, 0.8324, 0.3078], ["In", 0.8588, 0.9974, 0.2553], ["O", 0.7417, 0.4827, 0.2547], ["O", 0.3528, 0.8086, 0.2268], ["O", 0.3878, 0.9287, 0.0647], ["In", 0.5879, 0.6696, 0.4743], ["O", 0.5318, 0.554, 0.5997], ["O", 0.8607, 0.8719, 0.1046], ["Si", 0.2471, 0.8719, 0.6067], ["O", 0.4613, 0.7159, 0.0636], ["O", 0.3099, 0.1799, 0.964], ["O", 0.345, 0.1869, 0.5303], ["O", 0.3401, 0.8242, 0.6867], ["O", 0.7629, 0.2963, 0.6318], ["Si", 0.1446, 0.7735, 0.9586], ["O", 0.9713, 0.1226, 0.9985], ["O", 0.8921, 0.0798, 0.4053], ["In", 0.6424, 0.4147, 0.6033], ["O", 0.9345, 0.5879, 0.6163], ["O", 0.2511, 0.3121, 0.2839], ["In", 0.9391, 0.9486, 0.9707], ["In", 0.6397, 0.6498, 0.7201], ["O", 0.3102, 0.5155, 0.307], ["O", 0.5202, 0.5942, 0.3365], ["In", 0.2523, 0.1722, 0.396], ["O", 0.7391, 0.6324, 0.5367], ["O", 0.3606, 0.3563, 0.6719], ["Si", 0.8468, 0.6833, 0.6016], ["Si", 0.0642, 0.0173, 0.6993], ["O", 0.0994, 0.4267, 0.3649], ["O", 0.0068, 0.0317, 0.1836], ["O", 0.9922, 0.0438, 0.5899], ["In", 0.0203, 0.4952, 0.5079], ["O", 0.4844, 0.8007, 0.4246], ["In", 0.0573, 0.2973, 0.7079], ["O", 0.4398, 0.3454, 0.1654], ["Si", 0.4187, 0.2897, 0.5666], ["O", 0.1778, 0.5445, 0.5919], ["O", 0.2684, 0.0945, 0.2492], ["O", 0.0973, 0.8967, 0.9685], ["O", 0.9865, 0.9407, 0.7744], ["O", 0.6489, 0.1325, 0.4264], ["Si", 0.2008, 0.4394, 0.2793], ["O", 0.3523, 0.6149, 0.7546], ["In", 0.4754, 0.4307, 0.3225], ["O", 0.5962, 0.2542, 0.0291], ["O", 0.1591, 0.4761, 0.1598], ["O", 0.0884, 0.1521, 0.4243], ["In", 0.0389, 0.5827, 0.1166], ["In", 0.3499, 0.2971, 0.8318], ["In", 0.8402, 0.9087, 0.6993], ["Si", 0.6957, 0.1812, 0.3155], ["O", 0.4912, 0.1732, 0.8417], ["Si", 0.7649, 0.4114, 0.3623], ["In", 0.1239, 0.1785, 0.9232], ["O", 0.2442, 0.7567, 0.0497], ["O", 0.1826, 0.9715, 0.6635], ["O", 0.6223, 0.8177, 0.9589], ["O", 0.6116, 0.0307, 0.9668], ["O", 0.4576, 0.01, 0.3749], ["O", 0.7863, 0.2786, 0.341], ["O", 0.9622, 0.2437, 0.2085], ["O", 0.7912, 0.9304, 0.8754], ["O", 0.0301, 0.3305, 0.5518], ["O", 0.3124, 0.6603, 0.4897], ["O", 0.7277, 0.0934, 0.2241], ["O", 0.8972, 0.7954, 0.5477], ["O", 0.0609, 0.9335, 0.4119], ["O", 0.8841, 0.4364, 0.4133], ["Si", 0.3593, 0.7979, 0.0926], ["O", 0.509, 0.3736, 0.8775], ["Si", 0.7774, 0.5398, 0.1391], ["Si", 0.5786, 0.2588, 0.8959], ["Si", 0.66, 0.9307, 0.898], ["O", 0.6987, 0.4941, 0.7479], ["O", 0.5445, 0.2631, 0.6036], ["Si", 0.8631, 0.7687, 0.1889], ["Si", 0.7983, 0.2463, 0.7533], ["O", 0.0908, 0.1312, 0.7625], ["O", 0.6996, 0.2784, 0.8454], ["O", 0.2074, 0.7571, 0.8412], ["O", 0.1777, 0.3168, 0.8321], ["O", 0.4586, 0.1348, 0.1345], ["O", 0.5985, 0.2586, 0.2572], ["O", 0.7951, 0.7351, 0.7177], ["O", 0.4133, 0.3898, 0.4768], ["O", 0.3089, 0.9123, 0.4957], ["In", 0.6879, 0.1374, 0.5823], ["In", 0.3578, 0.5263, 0.6117], ["O", 0.5008, 0.967, 0.5795], ["O", 0.5676, 0.6305, 0.8781], ["Si", 0.0127, 0.1517, 0.1304], ["O", 0.8954, 0.5022, 0.098], ["In", 0.3737, 0.6792, 0.3327], ["O", 0.0577, 0.6786, 0.9822], ["In", 0.2916, 0.2279, 0.1398], ["In", 0.4483, 0.0629, 0.9709], ["Si", 0.3277, 0.7385, 0.7885], ["In", 0.648, 0.4794, 0.9053], ["O", 0.1577, 0.7759, 0.5849], ["O", 0.4212, 0.7868, 0.8733], ["O", 0.5951, 0.9277, 0.7787], ["O", 0.7085, 0.9533, 0.6005], ["O", 0.9817, 0.7126, 0.2221], ["In", 0.985, 0.7857, 0.3982], ["O", 0.1325, 0.2025, 0.0896], ["O", 0.6517, 0.4227, 0.4321], ["Si", 0.0095, 0.0457, 0.4551], ["Si", 0.521, 0.7348, 0.9448], ["O", 0.775, 0.6742, 0.1587]]}, "structure_after_r2scan": {"lattice_angstrom": [[11.964, -0.087, -0.107], [-0.087, 12.119, -0.174], [-0.107, -0.174, 12.239]], "sites_fractional": [["In", 0.3826, 0.9874, 0.2197], ["Si", 0.5348, 0.243, 0.1518], ["O", 0.5679, 0.7803, 0.6328], ["In", 0.9811, 0.283, 0.3727], ["O", 0.7848, 0.1226, 0.7377], ["O", 0.6745, 0.5291, 0.0501], ["O", 0.9287, 0.2973, 0.7996], ["Si", 0.188, 0.6599, 0.5207], ["Si", 0.5877, 0.9107, 0.6561], ["O", 0.093, 0.657, 0.4223], ["Si", 0.4351, 0.9333, 0.4683], ["O", 0.8791, 0.8174, 0.3182], ["In", 0.8703, 0.9808, 0.2565], ["O", 0.7226, 0.4479, 0.2346], ["O", 0.3462, 0.8076, 0.2187], ["O", 0.3712, 0.926, 0.0563], ["In", 0.5851, 0.6851, 0.4787], ["O", 0.5375, 0.559, 0.5971], ["O", 0.8527, 0.8534, 0.1192], ["Si", 0.2452, 0.8779, 0.6112], ["O", 0.4641, 0.7182, 0.0624], ["O", 0.3292, 0.1981, 0.9639], ["O", 0.3441, 0.1853, 0.5314], ["O", 0.3391, 0.8319, 0.692], ["O", 0.7664, 0.2997, 0.6422], ["Si", 0.1353, 0.7422, 0.948], ["O", 0.938, 0.1333, 0.9955], ["O", 0.9096, 0.0827, 0.3955], ["In", 0.6494, 0.4207, 0.5996], ["O", 0.9419, 0.6096, 0.6077], ["O", 0.2613, 0.3072, 0.2826], ["In", 0.9337, 0.9446, 0.9934], ["In", 0.6338, 0.6564, 0.7271], ["O", 0.3091, 0.5171, 0.3056], ["O", 0.5205, 0.6011, 0.3422], ["In", 0.2677, 0.1606, 0.3853], ["O", 0.7427, 0.6511, 0.5312], ["O", 0.3571, 0.3553, 0.6772], ["Si", 0.846, 0.6997, 0.6086], ["Si", 0.0678, 0.0382, 0.7022], ["O", 0.1019, 0.4232, 0.3624], ["O", 0.0012, 0.0238, 0.1532], ["O", 0.9934, 0.0581, 0.5914], ["In", 0.0112, 0.5069, 0.4932], ["O", 0.4858, 0.8185, 0.4179], ["In", 0.0763, 0.3224, 0.6914], ["O", 0.454, 0.3479, 0.1745], ["Si", 0.4167, 0.2901, 0.5713], ["O", 0.1786, 0.5425, 0.5809], ["O", 0.2505, 0.0911, 0.232], ["O", 0.0675, 0.8519, 0.9706], ["O", 0.9902, 0.9732, 0.7851], ["O", 0.6593, 0.1154, 0.435], ["Si", 0.2035, 0.4313, 0.2763], ["O", 0.3472, 0.6171, 0.7426], ["In", 0.478, 0.4343, 0.3278], ["O", 0.6026, 0.2475, 0.0377], ["O", 0.1612, 0.45, 0.1525], ["O", 0.1037, 0.1659, 0.4372], ["In", 0.0413, 0.5564, 0.0983], ["In", 0.3409, 0.3114, 0.8405], ["In", 0.8395, 0.9256, 0.7171], ["Si", 0.7012, 0.1639, 0.3236], ["O", 0.5178, 0.1553, 0.8443], ["Si", 0.7592, 0.4026, 0.3519], ["In", 0.0548, 0.2264, 0.9057], ["O", 0.241, 0.7364, 0.0386], ["O", 0.1817, 0.9783, 0.6682], ["O", 0.6328, 0.7905, 0.9343], ["O", 0.6005, 0.9973, 0.995], ["O", 0.429, 0.0263, 0.3759], ["O", 0.7904, 0.269, 0.3506], ["O", 0.9709, 0.2367, 0.2109], ["O", 0.7895, 0.9339, 0.8874], ["O", 0.005, 0.3446, 0.5487], ["O", 0.319, 0.666, 0.4878], ["O", 0.7354, 0.0745, 0.2329], ["O", 0.8989, 0.8195, 0.5716], ["O", 0.0829, 0.9465, 0.4224], ["O", 0.8791, 0.4487, 0.3929], ["Si", 0.3528, 0.7937, 0.0836], ["O", 0.5104, 0.3657, 0.8842], ["Si", 0.7742, 0.527, 0.1396], ["Si", 0.5852, 0.2545, 0.9048], ["Si", 0.6557, 0.9197, 0.9056], ["O", 0.7064, 0.5029, 0.7451], ["O", 0.5471, 0.2683, 0.6048], ["Si", 0.8845, 0.7491, 0.1967], ["Si", 0.8039, 0.2537, 0.7625], ["O", 0.1064, 0.1578, 0.7538], ["O", 0.71, 0.2911, 0.8584], ["O", 0.1991, 0.754, 0.8316], ["O", 0.1675, 0.3486, 0.8363], ["O", 0.453, 0.1321, 0.1364], ["O", 0.601, 0.2355, 0.2662], ["O", 0.7913, 0.7428, 0.7255], ["O", 0.4109, 0.3913, 0.4829], ["O", 0.3046, 0.9145, 0.5005], ["In", 0.6807, 0.1399, 0.5941], ["In", 0.3617, 0.5244, 0.6035], ["O", 0.4995, 0.9785, 0.5812], ["O", 0.5449, 0.6109, 0.8704], ["Si", 0.0057, 0.1523, 0.1174], ["O", 0.8886, 0.4798, 0.0929], ["In", 0.3723, 0.6843, 0.3274], ["O", 0.0712, 0.6258, 0.9532], ["In", 0.2818, 0.2286, 0.1289], ["In", 0.4467, 0.0618, 0.969], ["Si", 0.3226, 0.739, 0.7847], ["In", 0.6527, 0.477, 0.8991], ["O", 0.1561, 0.7768, 0.5829], ["O", 0.4168, 0.7826, 0.8754], ["O", 0.5896, 0.9351, 0.7866], ["O", 0.706, 0.9591, 0.6124], ["O", 0.0066, 0.6981, 0.1888], ["In", 0.0018, 0.8009, 0.4389], ["O", 0.122, 0.2017, 0.062], ["O", 0.6489, 0.419, 0.4271], ["Si", 0.0237, 0.0583, 0.4608], ["Si", 0.5168, 0.7212, 0.9408], ["O", 0.7887, 0.6526, 0.1924]]}, "run_times": ["r²SCAN and HSE06 on the channel in our DFT code, 2 runs (3 to 12 atoms): 24 to 45 s each on 16 vCPUs (AMD EPYC, Intel Xeon).", "melt, quench and vibrations of the glass with PET-MAD, 6 runs (121 atoms): 1,505 to 3,036 s each on 4 vCPUs (AMD EPYC, Intel Xeon).", "r²SCAN relaxation of the glass in our DFT code, 6 runs (121 atoms): 483 to 802 s each on 16 vCPUs (AMD EPYC, Intel Xeon).", "levels of the glass in our DFT code, once with HSE06 and twice with dielectric-dependent PBE0, 6 runs (121 atoms): 249 to 633 s each on 16 vCPUs (AMD EPYC, Intel Xeon).", "melt and quench of the film with PET-MAD, 16 runs (155 atoms): 1,065 to 4,003 s each on 4 vCPUs (AMD EPYC, Intel Xeon).", "relaxation of the sheet on the film with PET-MAD and D3, 16 runs (191 atoms): 547 to 1,160 s each on 4 vCPUs (AMD EPYC).", "r²SCAN+rVV10 relaxation of the stack in our DFT code, 16 runs (191 atoms): 89 to 227 s each on 16 vCPUs (AMD EPYC)."]}